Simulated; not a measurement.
{"formula": "Ca2RhGa3", "space_group": "R-3m", "property": "Bader charges", "method": {"name": "r²SCAN, with Bader's analysis of the density", "program": "our DFT code", "known_error": "In our tests on over 100 crystals, our DFT code's and VASP's mean charges of an element differed by 0.01 e in the median, and by about 0.3 e at most, in perchlorates, where our DFT code's match a calculation with all the electrons."}, "notes": ["A Bader charge is not an oxidation state: in a salt it's usually smaller, and in an alloy it also counts how the atoms share the space.", "Our own script averages the atoms' charges, and gives any maximum of the density on a bond between two like atoms of a non-metal or metalloid to those atoms.", "Electrons between the atoms, as in an electride, count as an atom's unless the density has a maximum there."], "structure": {"cell": {"a": 5.451, "c": 13.22}, "sites": [["Ca", "6c", 0, 0, 0.373], ["Rh", "3a", 0, 0, 0], ["Ga", "9d", 0.5, 0, 0.5]], "relaxed_in": "r²SCAN", "starting_structure": "a calculated one from the Alexandria database"}, "values": {"mean_charges_e": {"Ca": 1.31, "Rh": -1.11, "Ga": -0.5}, "mean_basin_volumes_Å3": {"Ca": 13.6, "Rh": 23.9, "Ga": 20.8}}, "ground_state": {"method": "r²SCAN", "program": "our DFT code", "energy_above_hull_meV_per_atom": 64, "magnetic_order": "none"}, "notes_on_the_results": {"notes": ["The remaining notes are on the crystal's structure and ground state.", "Another structure of this formula, one from Alexandria in space group P6_3/mmc, lies 63 meV per atom below the crystal."]}, "run_times": {"this_property": ["Our DFT code, r²SCAN single point with Bader charges (6 atoms, 9×9×9 k-mesh): 15 s on 4 vCPUs (AMD EPYC)."]}}